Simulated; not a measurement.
{"formula": "CsTlCdF6", "space_group": "Imma", "property": "electric field gradients and quadrupole couplings", "method": {"name": "r²SCAN", "program": "dft", "known_error": "In our tests on 74 crystals, 83 quadrupole couplings of various elements lay typically 10% from the measured ones, and within 25% four times in five, though small ones can be far off."}, "notes": ["The gradients are for atoms at rest. Vzz is the tensor's principal value of largest size. A coupling is the size of eQVzz/h, for the isotope's tabulated quadrupole moment Q (Stone, IAEA, INDC(NDS)-0833, 2021). A site's number counts its element's sites in the structure's order.", "Spin–orbit coupling is left out, which can move the gradients at and beside Tl. In our tests it moved some heavy elements' by next to nothing, and Bi's in Bi₂Se₃ by over half.", "We haven't compared a gradient at Tl with measurement, so the known error doesn't cover it.", "The remaining notes are on the crystal's structure and ground state.", "The gap of a halide in r²SCAN is typically 25 to 35% too narrow, by our tests."], "structure": {"cell": {"a": 7.851, "b": 8.175, "c": 11.472}, "sites": [["Cs", "4e", 0, 0.25, 0.5883], ["Tl", "4a", 0, 0, 0], ["Cd", "4c", 0.25, 0.25, 0.25], ["F", "4e", 0, 0.25, 0.3276], ["F", "4e", 0, 0.25, 0.9269], ["F", "16j", 0.2038, 0.0507, 0.1191]], "relaxed_in": "r²SCAN", "starting_structure": "a calculated one from the Alexandria database"}, "values": {"sites": {"Cs": {"Vzz_1e21_V_per_m2": -2.44, "asymmetry": 0.45, "Vzz_axis": "along c (towards a neighbouring F)", "isotope": "133Cs", "quadrupole_coupling_size_MHz": 0.203, "highest_NQR_line_MHz": 0.043}, "Tl": {"Vzz_1e21_V_per_m2": 12.9, "asymmetry": 0.78}, "Cd": {"Vzz_1e21_V_per_m2": -8.02, "asymmetry": 0.47}, "F1": {"Vzz_1e21_V_per_m2": 6.6, "asymmetry": 0.74}, "F2": {"Vzz_1e21_V_per_m2": 10.5, "asymmetry": 0.44}, "F3": {"Vzz_1e21_V_per_m2": 10.4, "asymmetry": 0.4}}}, "ground_state": {"method": "r²SCAN", "program": "dft", "energy_above_hull_meV_per_atom": 44, "magnetic_order": "none"}, "run_times": {"this_property": ["r²SCAN single point with electric field gradients (18 atoms, 5×5×5 k-mesh): 16 s on 4 vCPUs (AMD EPYC)."]}}